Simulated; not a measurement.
{"formula": "MnP2S8", "space_group": "P-1", "property": "magnetic ordering temperature, exchange couplings and magnons", "method": {"name": "r²SCAN+rVV10 fit to collinear orders' energies, with a classical Monte Carlo", "program": "The DFT code and UppASD 6.0.2", "known_error": "On insulators in our tests, it came within a quarter of the measured ordering temperature for 8 of 17, and was mostly too high."}, "notes": ["These values belong to the calculated collinear order, which may well not be the real one, and another order would have others.", "The couplings are from the energies of collinear orders, with the relaxed crystal held. 15 runs were made, in cells of up to 44 atoms. The k-meshes have 20 to 50 points.", "The model leaves out anisotropy, which can hold a collinear order against a small gain.", "The Curie–Weiss temperature is much rougher than an ordering temperature, and can have the wrong sign where couplings compete.", "A coupling's neighbours are the number of such pairs that an atom of its first site has, on average.", "With the same couplings, quantum spins S would have mean-field and Curie–Weiss temperatures (S + 1)/S times as large as these classical ones.", "For Cr, Mn, Fe and Ni, r²SCAN's couplings are about 1.2 to 2.2 times too strong (judging by Alaei et al., arXiv:2504.15764). Classical spins order too low, which partly hides that in the temperature.", "The remaining notes are on the crystal's structure and ground state.", "Without a U, the gap in r²SCAN+rVV10 of a compound with moments on an open d shell can be several times too narrow.", "r²SCAN+rVV10 can choose the wrong magnetic order, or give one to a crystal that really has none."], "caution": "Some of these results are doubtful; see the notes after them.", "values": {"neel_temperature_K": null, "mean_field_temperature_K": null, "curie_weiss_temperature_K": -26, "model_keeps_the_order": false, "magnon_bandwidth_meV": null, "mean_spins_with_what_they_induce_μB": {"Mn": 3.0}, "chief_couplings": [{"pair": "Mn–Mn", "distance_Å": 5.63, "neighbours": 2, "spins": "parallel", "J_meV": -2.25}, {"pair": "Mn–Mn", "distance_Å": 7.25, "neighbours": 2, "spins": "opposed", "J_meV": -0.23}, {"pair": "Mn–Mn", "distance_Å": 7.82, "neighbours": 2, "spins": "parallel", "J_meV": -0.92}]}, "structure": {"cell": {"a": 5.628, "b": 6.019, "c": 7.25, "alpha": 96.84, "beta": 91.67, "gamma": 95.69}, "sites": [["Mn", "1a", 0, 0, 0], ["P", "2i", 0.4367, 0.1881, 0.2321], ["S", "2i", 0.2036, 0.7964, 0.7539], ["S", "2i", 0.2333, 0.8913, 0.2405], ["S", "2i", 0.2802, 0.3138, 0.0149], ["S", "2i", 0.3654, 0.3627, 0.4913]], "relaxed_in": "r²SCAN+rVV10", "starting_structure": "a calculated one from the Alexandria database"}, "ground_state": {"method": "r²SCAN+rVV10", "program": "dft", "energy_above_hull_meV_per_atom": 62, "magnetic_order": "antiferromagnetic", "kind_of_order_is_decided_in_this_method": false}, "notes_on_the_results": {"notes": ["They are fitted to E = −Σ J e·e over pairs of unit vectors, so a positive J favours parallel spins. There are 6 couplings, out to 9.0 Å, which take in those of longer bonds. Of the couplings, 3 are too small to tell from none, and taken as none. The fit has no separate term for one bond within that reach, at 8.64 Å, so its coupling is either missing or taken in by others. The fit misses the energies by 0.31 meV per spin, where those energies span 6.9 meV per spin. So large a misfit could hide weak couplings that matter, so the results are rough. One of the orders lies 6.0 meV per spin below the calculated order.", "All of one atom's couplings add up to: Mn −5.90 meV. In such a sum each counts as positive where it favours this order. In the model, parallel spins lie 0.46 meV per spin above this order, with the structure held.", "Cooled in UppASD, the model ends in another collinear order, 6.4 meV per spin below this order. In that state the Mn–Mn pairs at 5.63 Å that are parallel in this order have a mean cosine of −1.00, and the Mn–Mn pairs at 7.82 Å that are parallel in this order have a mean cosine of −1.00.", "In a classical Monte Carlo (UppASD) the cooled state orders at 16 K, against 26 K in mean field. Since that state isn't the collinear order that was calculated, neither of its temperatures is given as a value.", "The remaining notes are on the crystal's structure and ground state.", "The crystal's relaxation began in space group C2/m with 11 atoms in the primitive cell, and didn't keep that symmetry.", "The magnetic order is undecided, since the lowest states are too close to rank with confidence.", "The gap depends on the order: in r²SCAN+rVV10 and on the same k-points, another state, with a net moment of 3.0 μB per formula unit, has a gap that is 0.15 eV narrower."]}, "run_times": {"this_property": ["r²SCAN+rVV10 single point, 15 runs (spin-polarised): from 13 s (22 atoms, 50 k-points) to 28 s (44 atoms, 24 k-points) on 16 vCPUs (AMD EPYC), summing to 4.9 min.", "UppASD, classical Heisenberg Monte Carlo temperature scan with the model's ground state (2 spins and 6 couplings per cell, supercells of some thousands of spins): 22 s on 16 vCPUs (Intel Xeon).", "Together these used 85 vCPU-minutes."]}}